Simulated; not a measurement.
{"formula": "SrMgP3O2N5", "space_group": "P2_1/c", "property": "point defect", "of": {"defect": "Mg vacancy"}, "method": {"name": "HSE06 supercell at one k-point, with the atoms held where r²SCAN left them after a search in PBEsol, and corrected for its size", "program": "VASP 6.6.1, with our DFT code for the band gap and the permittivities, and pydefect 0.10.1 for the correction", "known_error": "This sort of defect wasn't checked systematically, but donors' levels deeper than 0.1 eV were 0.3 eV from measured ones on average, and anion vacancies' 0.5 eV; it binds localised holes less deeply than our study in r²SCAN, by up to 2 eV in the widest gaps."}, "notes": ["Charges from +2 to −2 were calculated, in a supercell of 96 atoms whose images lie 9.6 Å apart. There, at one mean-value k-point, away from Γ, VASP relaxed 40 defect structures with PBEsol, and then, with r²SCAN, the best at each charge that the defect held. A relaxation stops, often at its first step in the second functional, once it is predicted to gain under 4 meV more in the first or 8 meV in the second, and that gain is counted. One that runs out of steps may have up to 50 meV left. The size correction (after Kumagai and Oba) uses a static permittivity of 9.3 to 10.6 by axis.", "At a charge of 0 or above, the vacancy's holes can bond the anions around it in many ways. So further starting structures brought those anions together, or moved one towards the empty site. The most promising new structures, if any, were also relaxed in r²SCAN, and count where it finds them clearly lower. A still lower one isn't ruled out.", "The remaining notes are on the crystal's structure and ground state.", "The gap in r²SCAN is typically 20 to 30% too narrow, by our tests."], "caution": "Some of these results are doubtful; see the notes after them.", "structure": {"cell": {"a": 6.942, "b": 6.622, "c": 13.954, "beta": 118.42}, "sites": [["Sr", "4e", 0.0188, 0.2457, 0.3935], ["Mg", "4e", 0.4797, 0.0065, 0.115], ["P", "4e", 0.2242, 0.2406, 0.7102], ["P", "4e", 0.2408, 0.7245, 0.9116], ["P", "4e", 0.4366, 0.5172, 0.1195], ["O", "4e", 0.2125, 0.0917, 0.1298], ["O", "4e", 0.2788, 0.55, 0.4502], ["N", "4e", 0.0142, 0.6997, 0.7992], ["N", "4e", 0.2295, 0.5822, 0.0029], ["N", "4e", 0.3243, 0.0239, 0.6971], ["N", "4e", 0.3911, 0.2046, 0.3381], ["N", "4e", 0.4478, 0.6889, 0.8898]], "relaxed_in": "r²SCAN", "starting_structure": "a calculated one from the Materials Project"}, "values": {"host_band_gap_eV": 5.62, "stable_charges": [0, -1, -2], "further_charges_may_be_stable": true, "transition_levels": [{"charges": "0/-1", "above_valence_band_eV": null, "below_conduction_band_eV": null}, {"charges": "-1/-2", "above_valence_band_eV": 1.07, "below_conduction_band_eV": 4.55}]}, "ground_state": {"method": "r²SCAN", "program": "our DFT code", "energy_above_hull_meV_per_atom": 0, "magnetic_order": "none"}, "notes_on_the_results": {"notes": ["VASP then ran HSE06 on two of the defect's structures and on the perfect cell, with the atoms held. Those are the states that were stable in r²SCAN or might become so, and the hybrid hasn't tested any other charge. The valence-band top is the perfect cell's highest level, moved by r²SCAN's step from its k-point to the true top, and the gap of 5.6 eV is HSE06's by our DFT code.", "As the Fermi level rises through the gap, the defect's charge goes from 0 to −1, then −2. (0/−1) isn't settled: at a charge of 0, a further hole may well be held like the one before it, but this method can't show by how much. (−1/−2) lies 1.07 eV above the valence-band top and 4.55 eV below the conduction-band bottom. It isn't known whether the defect can turn positive.", "Counting from the valence-band top, the study from r²SCAN's energies, in the same gap, has (0/−1) not settled; (−1/−2) at 1.55 eV. That study's energy at a charge of −1 isn't plain r²SCAN's, whose self-interaction tends to spread a carrier. The trapped hole's energy is taken from its orbital, as calculated in the same structure without that carrier.", "At a charge of −2, its 3 nearest O (at first 2.04 to 2.27 Å away) move about 0.2 Å outwards, and its 3 nearest N (at first 2.09 to 2.32 Å away) move about 0.1 Å outwards. At a charge of −1, with one unpaired electron and 69% of the atoms' spin on two N, its 3 nearest O (at first 2.04 to 2.27 Å away) move about 0.2 Å outwards, and its 3 nearest N (at first 2.09 to 2.32 Å away) move about 0.1 Å outwards.", "With self-interaction taken out, the study in r²SCAN traps a hole 1.55 eV from the valence-band top, at a charge of −1. Methods can differ by half an eV or more on such a carrier, even on one structure.", "HSE06 often makes so wide a gap too narrow, by a few tenths of an eV or, in the widest, by over 2 eV, so levels may lie further from one edge or both than is given, and one just inside the true gap may be missed."]}, "run_times": {"this_property": ["Our DFT code, r²SCAN single point (48 atoms, 18 k-points): 12 s on 16 vCPUs (Intel Xeon).", "Our DFT code, HSE06 single point with band energies (48 atoms, 8 k-points, bands at 1 k-point): 92 s on 16 vCPUs (AMD EPYC).", "Our DFT code, r²SCAN single point with band energies (48 atoms, 36 k-points, bands at 4 k-points): 18 s on 16 vCPUs (Intel Xeon).", "Our DFT code, r²SCAN DFPT Γ-point phonons, permittivity and Born charges with their ground state (48 atoms, 18 k-points, further k-points of its own for the field's response): 2.3 min on 16 vCPUs (AMD EPYC).", "pydefect, finite-size charge corrections, 36 runs: 2 to 6 s each on 4 vCPUs (AMD EPYC), summing to 89 s.", "Its runs, timed or not, include those on the perfect crystal, and the semilocal search for the defect's structures."]}}